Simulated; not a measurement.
{"material": "monolayer h-BN on Mo(110)", "family": "monolayer boron nitride on conductors", "design": {"channel": "h-BN", "contact": "Mo", "face": null}, "system": "monolayer h-BN on Mo(110)", "channel": "h-BN", "contact": "Mo", "contact_structure": "bcc", "contact_face": "(110)", "method": "One unstrained sheet on a slab of the contact, relaxed in r²SCAN+rVV10 by our DFT code, with 0.1 eV of Gaussian smearing, from a structure that the learned potential PET-MAD had chosen and relaxed. The free sheet's HSE06 band edges, with spin–orbit shifts from r²SCAN in VASP, are placed by the electrostatic potential at the sheet's innermost atoms. The values are the cells' weighted mean.", "check_against_measurements": {"summary": "Against published spectra on nine clean conductors (graphite, and faces of Cu, Ni, Pt, Ir, Rh and Ru, such as those of Fernandez et al.), the hole barriers were all too low, by 0.49 eV on average. The change from one contact to another was 0.40 eV off (root mean square), against 0.93 for predicting no change, or 0.39 against 0.52 without Ni. Rh counts at the upper of its two bands, and Ru at an upper band that was read by eye from a figure of Brugger et al. (2008). With the value that they state, the change is 1.14 eV off, against 1.44. A tenth measured contact gave no result. The other properties, the metallic compounds and the layered conductors but graphite weren't compared. These figures are from single relaxations, with no second start close to the contact.", "properties": {"hole barrier": {"bar": "missed, with an error in a change of 1.14 eV if Ru counts at its source's own value, against a bar of 0.40 and 1.44 for predicting no change, though the least resolved change rests on the 0.40 eV that its upper band gives", "least_change_taken_as_resolved": "0.4 eV"}}}, "known_limit": "A grown sheet's large moiré, with its tightly and loosely bound regions, isn't represented. Free h-BN's calculated conduction edge lies at Γ and near the vacuum level, so it is probably a diffuse state outside the sheet, which a contact would move. It was shifted rigidly all the same. The barrier to the sheet's own band at K is about 0.5 eV higher. The relaxation finds one minimum, from a learned potential's choice, though the sheet may have both a close one and a distant one.", "limits": "This is an ideal, clean and static contact to an undoped sheet, unlike a metal that is evaporated straight onto one. The free sheet's edges are moved rigidly, which leaves out the contact's screening of the gap and the mixing of their states. Barriers read from transistors can be far lower. Only pure Fe, Co and Ni have spin, and no charge density wave is looked for. The sheet can shift one thin slab's work function by up to about 0.3 eV.", "notes": ["a spacing that is marked as unreliable counted the atoms within 0.9 Å of the sheet's lowest, and the one beside it is of its whole lowest plane"], "caution": "Some of these results are doubtful; see the notes after them.", "definitions": "The electron barrier is the sheet's conduction edge less the Fermi level, and the hole barrier the Fermi level less its valence edge. The spacing is between the two facing planes of atoms. The work of separation parts the two without letting either relax.", "free_sheet": {"structure": "honeycomb", "lattice_A": [2.499, 2.499], "ionisation_energy_eV": 6.576, "electron_affinity_eV": 0.955}, "values": {"electron_barrier_eV": 2.072, "hole_barrier_eV": 3.549, "work_function_of_slab_underside_eV": 4.72, "vacuum_level_change_on_adding_sheet_eV": -1.119, "rigid_work_of_separation_J_per_m2": 1.658, "spacing_between_outer_planes_A": 2.522}, "cells": [{"contact_thickness": "4 planes", "contact_strains": [0.0222, -0.0262], "area_A2": 48.69, "weight": 0.5, "values": {"electron_barrier_eV": 2.064, "hole_barrier_eV": 3.556, "work_function_of_slab_underside_eV": 4.726, "vacuum_level_change_on_adding_sheet_eV": -1.128, "rigid_work_of_separation_J_per_m2": 1.674, "spacing_between_outer_planes_A": 2.519}, "largest_force_eV_per_A": 0.025, "structure_from_learned_potential": {"cell_A": [[0.0, 4.329, 0.0], [-11.247, -2.165, 0.0], [0.0, 0.0, 23.736]], "symbols": ["B", "N", "B", "N", "B", "N", "B", "N", "B", "N", "B", "N", "B", "N", "B", "N", "B", "N", "Mo", "Mo", "Mo", "Mo", "Mo", "Mo", "Mo", "Mo", "Mo", "Mo", "Mo", "Mo", "Mo", "Mo", "Mo", "Mo", "Mo", "Mo", "Mo", "Mo", "Mo", "Mo", "Mo", "Mo", "Mo", "Mo", "Mo", "Mo"], "positions_A": [[-10.429, 0.695, 16.085], [-10.452, 2.148, 16.024], [-7.881, 0.698, 15.599], [-7.883, 2.155, 15.772], [-9.186, 2.86, 15.678], [-9.176, 4.319, 15.84], [-5.277, 0.695, 15.677], [-5.286, 2.154, 15.841], [-6.583, 2.863, 15.599], [-6.578, 4.319, 15.773], [-2.832, 0.709, 16.468], [-2.856, 2.147, 16.554], [-4.035, 2.859, 16.087], [-4.01, 4.312, 16.026], [-0.386, 0.709, 16.462], [-0.362, 2.147, 16.546], [-1.608, 2.872, 16.66], [-1.608, 4.311, 16.736], [0.082, 0.0, 13.665], [-1.605, 2.169, 13.531], [-3.291, -0.0, 13.667], [-4.877, 2.161, 13.604], [-6.452, 0.005, 13.555], [-8.005, 2.17, 13.554], [-9.58, -0.004, 13.601], [-9.641, 2.165, 11.415], [0.0, 2.165, 11.415], [-1.607, 0.0, 11.415], [-3.214, 2.165, 11.415], [-4.82, 0.0, 11.415], [-6.427, 2.165, 11.415], [-8.034, 0.0, 11.415], [-8.034, 2.165, 9.158], [-9.641, 0.0, 9.158], [0.0, 0.0, 9.158], [-1.607, 2.165, 9.158], [-3.214, 0.0, 9.158], [-4.82, 2.165, 9.158], [-6.427, 0.0, 9.158], [-6.427, 2.165, 7.0], [-8.034, 0.0, 7.0], [-9.641, 2.165, 7.0], [0.0, 2.165, 7.0], [-1.607, 0.0, 7.0], [-3.214, 2.165, 7.0], [-4.82, 0.0, 7.0]]}, "structure_after_dft": {"cell_A": [[0.0, 4.329, 0.0], [-11.247, -2.165, 0.0], [0.0, 0.0, 23.736]], "symbols": ["B", "N", "B", "N", "B", "N", "B", "N", "B", "N", "B", "N", "B", "N", "B", "N", "B", "N", "Mo", "Mo", "Mo", "Mo", "Mo", "Mo", "Mo", "Mo", "Mo", "Mo", "Mo", "Mo", "Mo", "Mo", "Mo", "Mo", "Mo", "Mo", "Mo", "Mo", "Mo", "Mo", "Mo", "Mo", "Mo", "Mo", "Mo", "Mo"], "positions_A": [[-10.437, 0.712, 16.112], [-10.454, 2.165, 16.068], [-7.884, 0.709, 15.612], [-7.883, 2.169, 15.766], [-9.194, 2.874, 15.71], [-9.182, 4.337, 15.845], [-5.265, 0.71, 15.707], [-5.276, 2.172, 15.843], [-6.576, 2.874, 15.612], [-6.576, 4.333, 15.765], [-2.825, 0.721, 16.516], [-2.85, 2.16, 16.59], [-4.021, 2.877, 16.107], [-4.004, 4.33, 16.063], [-0.386, 0.721, 16.52], [-0.36, 2.16, 16.595], [-1.605, 2.885, 16.718], [-1.606, 4.323, 16.803], [0.077, -0.028, 13.642], [-1.608, 2.148, 13.538], [-3.29, -0.027, 13.642], [-4.866, 2.14, 13.599], [-6.451, -0.024, 13.554], [-8.011, 2.139, 13.555], [-9.595, -0.024, 13.6], [-9.641, 2.165, 11.394], [0.0, 2.165, 11.394], [-1.607, 0.0, 11.394], [-3.214, 2.165, 11.394], [-4.82, 0.0, 11.394], [-6.427, 2.165, 11.394], [-8.034, 0.0, 11.394], [-8.034, 2.165, 9.14], [-9.641, 0.0, 9.14], [0.0, 0.0, 9.14], [-1.607, 2.165, 9.14], [-3.214, 0.0, 9.14], [-4.82, 2.165, 9.14], [-6.427, 0.0, 9.14], [-6.427, 2.165, 6.986], [-8.034, 0.0, 6.986], [-9.641, 2.165, 6.986], [0.0, 2.165, 6.986], [-1.607, 0.0, 6.986], [-3.214, 2.165, 6.986], [-4.82, 0.0, 6.986]]}}, {"contact_thickness": "5 planes", "contact_strains": [0.0222, -0.0262], "area_A2": 48.69, "weight": 0.5, "values": {"electron_barrier_eV": 2.079, "hole_barrier_eV": 3.541, "work_function_of_slab_underside_eV": 4.715, "vacuum_level_change_on_adding_sheet_eV": -1.11, "rigid_work_of_separation_J_per_m2": 1.642, "spacing_between_outer_planes_A": 2.526}, "largest_force_eV_per_A": 0.028, "structure_from_learned_potential": {"cell_A": [[0.0, 4.329, 0.0], [-11.247, -2.165, 0.0], [0.0, 0.0, 25.985]], "symbols": ["B", "N", "B", "N", "B", "N", "B", "N", "B", "N", "B", "N", "B", "N", "B", "N", "B", "N", "Mo", "Mo", "Mo", "Mo", "Mo", "Mo", "Mo", "Mo", "Mo", "Mo", "Mo", "Mo", "Mo", "Mo", "Mo", "Mo", "Mo", "Mo", "Mo", "Mo", "Mo", "Mo", "Mo", "Mo", "Mo", "Mo", "Mo", "Mo", "Mo", "Mo", "Mo", "Mo", "Mo", "Mo", "Mo"], "positions_A": [[-18.131, 0.695, 17.926], [-18.141, 2.154, 18.09], [-15.687, 0.708, 18.717], [-15.71, 2.147, 18.802], [-16.889, 2.859, 18.334], [-16.864, 4.312, 18.274], [-13.24, 0.708, 18.71], [-13.216, 2.147, 18.793], [-14.462, 2.872, 18.908], [-14.462, 4.311, 18.985], [-10.793, 0.695, 17.928], [-10.782, 2.154, 18.088], [-12.036, 2.86, 18.333], [-12.058, 4.313, 18.273], [-8.19, 0.698, 17.848], [-8.185, 2.155, 18.022], [-9.487, 2.863, 17.848], [-9.49, 4.319, 18.021], [0.062, -0.004, 15.85], [-1.523, 2.164, 15.914], [-3.211, 0.004, 15.778], [-4.9, 2.164, 15.916], [-6.484, -0.004, 15.852], [-8.059, 2.17, 15.804], [-9.611, 0.005, 15.802], [-9.641, 2.165, 13.663], [0.0, 2.165, 13.663], [-1.607, 0.0, 13.663], [-3.214, 2.165, 13.663], [-4.82, 0.0, 13.663], [-6.427, 2.165, 13.663], [-8.034, 0.0, 13.663], [-8.034, 2.165, 11.408], [-9.641, 0.0, 11.408], [0.0, 0.0, 11.408], [-1.607, 2.165, 11.408], [-3.214, 0.0, 11.408], [-4.82, 2.165, 11.408], [-6.427, 0.0, 11.408], [-6.427, 2.165, 9.157], [-8.034, 0.0, 9.157], [-9.641, 2.165, 9.157], [0.0, 2.165, 9.157], [-1.607, 0.0, 9.157], [-3.214, 2.165, 9.157], [-4.82, 0.0, 9.157], [-4.82, 2.165, 7.0], [-6.427, 0.0, 7.0], [-8.034, 2.165, 7.0], [-9.641, 0.0, 7.0], [0.0, 0.0, 7.0], [-1.607, 2.165, 7.0], [-3.214, 0.0, 7.0]]}, "structure_after_dft": {"cell_A": [[0.0, 4.329, 0.0], [-11.247, -2.165, 0.0], [0.0, 0.0, 25.985]], "symbols": ["B", "N", "B", "N", "B", "N", "B", "N", "B", "N", "B", "N", "B", "N", "B", "N", "B", "N", "Mo", "Mo", "Mo", "Mo", "Mo", "Mo", "Mo", "Mo", "Mo", "Mo", "Mo", "Mo", "Mo", "Mo", "Mo", "Mo", "Mo", "Mo", "Mo", "Mo", "Mo", "Mo", "Mo", "Mo", "Mo", "Mo", "Mo", "Mo", "Mo", "Mo", "Mo", "Mo", "Mo", "Mo", "Mo"], "positions_A": [[-18.122, 0.71, 17.961], [-18.132, 2.173, 18.089], [-15.681, 0.721, 18.76], [-15.706, 2.16, 18.834], [-16.879, 2.877, 18.361], [-16.863, 4.33, 18.318], [-13.239, 0.721, 18.762], [-13.215, 2.16, 18.836], [-14.46, 2.885, 18.956], [-14.461, 4.323, 19.037], [-10.799, 0.71, 17.96], [-10.789, 2.173, 18.09], [-12.041, 2.878, 18.363], [-12.058, 4.33, 18.319], [-8.183, 0.71, 17.859], [-8.184, 2.17, 18.013], [-9.49, 2.875, 17.86], [-9.49, 4.334, 18.013], [0.045, -0.023, 15.84], [-1.534, 2.143, 15.877], [-3.214, -0.014, 15.774], [-4.893, 2.142, 15.878], [-6.474, -0.021, 15.84], [-8.057, 2.142, 15.799], [-9.618, -0.024, 15.799], [-9.641, 2.165, 13.64], [0.0, 2.165, 13.64], [-1.607, 0.0, 13.64], [-3.214, 2.165, 13.64], [-4.82, 0.0, 13.64], [-6.427, 2.165, 13.64], [-8.034, 0.0, 13.64], [-8.034, 2.165, 11.397], [-9.641, 0.0, 11.397], [0.0, 0.0, 11.397], [-1.607, 2.165, 11.397], [-3.214, 0.0, 11.397], [-4.82, 2.165, 11.397], [-6.427, 0.0, 11.397], [-6.427, 2.165, 9.148], [-8.034, 0.0, 9.148], [-9.641, 2.165, 9.148], [0.0, 2.165, 9.148], [-1.607, 0.0, 9.148], [-3.214, 2.165, 9.148], [-4.82, 0.0, 9.148], [-4.82, 2.165, 7.005], [-6.427, 0.0, 7.005], [-8.034, 2.165, 7.005], [-9.641, 0.0, 7.005], [0.0, 0.0, 7.005], [-1.607, 2.165, 7.005], [-3.214, 0.0, 7.005]]}}], "notes_on_the_results": {"notes": ["in the first cell, the atoms of the sheet's lowest plane differ in height by 1.2 Å, so the barriers are means over unlike places", "in the second cell, the atoms of the sheet's lowest plane differ in height by 1.2 Å, so the barriers are means over unlike places", "the sheet is chemically bound, by over 1 J/m², so mixed states may lie in its gap, and the barriers only say where the free sheet's edges would lie"]}, "run_times": ["starting structure from the learned potential PET-MAD, 2 runs (46 to 53 atoms): 49 to 54 s each on 16 vCPUs (AMD EPYC, Intel Xeon).", "r²SCAN+rVV10 relaxation in our DFT code, 2 runs (46 to 53 atoms): 70 to 109 s each on 16 vCPUs (AMD EPYC).", "r²SCAN+rVV10 single point in our DFT code, 2 runs (46 to 53 atoms): 95 to 127 s each on 16 vCPUs (AMD EPYC, Intel Xeon).", "r²SCAN+rVV10 single points on the whole and its two parts in our DFT code, 2 runs (46 to 53 atoms): 92 to 196 s each on 16 vCPUs (AMD EPYC, Intel Xeon)."]}